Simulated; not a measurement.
{"material": "amorphous Zn₁O₀.₇₃N₀.₁₈ on monolayer WS₂", "family": "amorphous insulators on monolayer channels", "design": {"channel": "WS2", "host": "Zn", "guest": null, "share": 0.3, "nitrogen": 0.2}, "what": "one periodic stack of amorphous Zn₁O₀.₇₃N₀.₁₈ and monolayer WS₂, with two interfaces", "formula": "W12Zn84H8N16O64S24", "method": "A stack is periodic, with one perfect trigonal prismatic sheet of 12 formula units between the two faces of a film of the insulator. The film was melted and quenched alone by the learned potential PET-MAD, with every mass set to 25 u, and four hydrogens on each face, which extra anions balance (two H₂O in an oxide). Restraints kept it within 21 Å, the anions apart, and each hydrogen on an anion near its face. That potential, with D3's dispersion, laid the sheet on the film and set the stack's height. Then r²SCAN+rVV10 relaxed its atoms for up to about eight steps at Γ, and r²SCAN at one other k-point lined up the sheet and the film's middle by the potentials at their atoms. The insulator's edges are medians over 5 cells of the glass alone, which PET-MAD quenched and r²SCAN relaxed. They are from PBE0 with 1/ε∞ of exact exchange, in one snapshot of PET-MAD's zero-point and 300 K vibrations. The sheet is cut from the 2H crystal, as r²SCAN+rVV10 relaxes that. Its edges are the free sheet's in HSE06, each moved as spin–orbit coupling moves r²SCAN's. The code is our DFT code, but for the crystal, the spin–orbit shifts and the glass's ε∞, which are VASP's.", "check_against_measurements": {"summary": "This method failed its check, against 20 barriers for holes by photoemission on MoS₂ and WS₂ of one or more layers. A change of insulator was 1.31 eV off (root mean square), where 0.5 was allowed and predicting no change gives 1.28. The values were 1.0 eV off, and the worst, one each of TiO₂ and ZnO, 2.5 eV. Three changes of channel on silica were 0.95 eV off, against 0.57. Six conduction edges by internal photoemission were from 0.4 eV too low to 1.4 eV too high. These figures are from before hydrogen was tethered to the anions in the melt. The channel's gap, which the barrier for electrons subtracts, is unchecked, as are the density, the permittivity and the bonds.", "properties": {}}, "caveats": ["The barriers rest on the dipoles of the film's faces, which the potential and the assumed amount of hydrogen set, and the standard errors leave that out. The potential feels no long-range field, and nothing keeps a film unpolarised. So a stack's barriers are for the film's middle, between faces whose own can differ by 2 eV. An insulator that is grown on a sheet may meet it quite differently, and its screening of the sheet's gap isn't included.", "A stack has a gap if r²SCAN gives it over 0.3 eV at its one k-point. The others are averaged in, and the mean is unsound if they are the majority.", "By our own rule, a cell is partly crystallised if its cations' strongest Bragg peak is over half a perfect crystal's. Glassy ones have 0.15 to 0.4 of it, and some lie between.", "The hybrid's gaps of these glasses can miss those of real films by about 2 eV either way. Silica's is 9.9 eV against a measured 8.9 (Afanas'ev and Stesmans, 2000).", "The quick quench leaves defects in some films, such as molecules of water, or silicon with under four anions."], "this_stack": {"electron_barrier_ev": 0.175, "hole_barrier_ev": -0.106, "r2scan_gap_at_one_k_point_ev": 1.083}, "mean_of_all_stacks": {"electron_barrier_ev": 0.245, "hole_barrier_ev": -0.177, "percent_with_a_gap": 100.0}, "partly_crystallised": false, "strongest_bragg_peak_of_the_cations": 0.229, "closest_pair_across_without_hydrogen": {"atoms": "S–Zn", "angstrom": 2.7}, "hydrogens_on_no_anion": 0, "oxygens_with_two_or_more_hydrogens": 0, "quench_ps": 15.9, "structure_from_learned_potential": {"lattice_angstrom": [[10.97, 0.0, 0.0], [-5.485, 9.5, 0.0], [0.0, 0.0, 26.811]], "sites_fractional": [["W", 0.1623, 0.6593, 0.0543], ["S", 0.8289, 0.3284, 0.9956], ["S", 0.8325, 0.3287, 0.1128], ["W", 0.3297, 0.995, 0.0548], ["S", 0.9965, 0.6617, 0.9969], ["S", 0.9973, 0.6615, 0.1133], ["W", 0.1614, 0.1595, 0.0542], ["S", 0.829, 0.8294, 0.9989], ["S", 0.8307, 0.8292, 0.1139], ["W", 0.3301, 0.495, 0.0539], ["S", 0.9953, 0.1592, 0.9957], ["S", 0.9978, 0.1637, 0.113], ["W", 0.497, 0.8263, 0.0558], ["S", 0.1645, 0.4959, 0.9948], ["S", 0.1627, 0.4928, 0.1119], ["W", 0.4963, 0.3267, 0.0546], ["S", 0.1624, 0.9926, 0.9961], ["S", 0.1638, 0.9955, 0.1132], ["W", 0.6625, 0.6608, 0.056], ["S", 0.3294, 0.3268, 0.9965], ["S", 0.3273, 0.3262, 0.1114], ["W", 0.8299, 0.9964, 0.0559], ["S", 0.4991, 0.6623, 0.9967], ["S", 0.4949, 0.6586, 0.1138], ["W", 0.6635, 0.1614, 0.0549], ["S", 0.3319, 0.8284, 0.9976], ["S", 0.3266, 0.8257, 0.1125], ["W", 0.8305, 0.494, 0.0547], ["S", 0.4966, 0.1604, 0.9963], ["S", 0.4964, 0.1611, 0.1131], ["W", 0.9973, 0.8283, 0.0555], ["S", 0.6633, 0.495, 0.9968], ["S", 0.6636, 0.4929, 0.1127], ["W", 0.9966, 0.3277, 0.0533], ["S", 0.6618, 0.9927, 0.9979], ["S", 0.6627, 0.9951, 0.1142], ["Zn", 0.2931, 0.3104, 0.7256], ["N", 0.4632, 0.4102, 0.2204], ["Zn", 0.5484, 0.7143, 0.5664], ["O", 0.7277, 0.3224, 0.839], ["Zn", 0.605, 0.0081, 0.5308], ["O", 0.1867, 0.7394, 0.8945], ["O", 0.9473, 0.6434, 0.4232], ["N", 0.3996, 0.3028, 0.8764], ["Zn", 0.758, 0.275, 0.2766], ["Zn", 0.2384, 0.1687, 0.36], ["Zn", 0.3954, 0.459, 0.3543], ["O", 0.0631, 0.1253, 0.4732], ["Zn", 0.4379, 0.6146, 0.6905], ["N", 0.3165, 0.6024, 0.4257], ["Zn", 0.7854, 0.6171, 0.563], ["O", 0.9129, 0.558, 0.5362], ["O", 0.4189, 0.0233, 0.6938], ["O", 0.4542, 0.985, 0.5775], ["Zn", 0.3449, 0.9974, 0.454], ["N", 0.0591, 0.9184, 0.7233], ["O", 0.6777, 0.3659, 0.7268], ["O", 0.4821, 0.9344, 0.472], ["Zn", 0.0554, 0.6446, 0.3428], ["O", 0.4769, 0.9284, 0.8559], ["O", 0.3792, 0.9607, 0.2177], ["Zn", 0.3065, 0.8048, 0.5945], ["Zn", 0.3237, 0.233, 0.2439], ["O", 0.2305, 0.552, 0.696], ["O", 0.1854, 0.9631, 0.8488], ["O", 0.7471, 0.2087, 0.5368], ["Zn", 0.0058, 0.2349, 0.5147], ["O", 0.9364, 0.2953, 0.7505], ["O", 0.9515, 0.7224, 0.8143], ["Zn", 0.1236, 0.472, 0.4217], ["O", 0.5982, 0.5768, 0.5522], ["Zn", 0.8252, 0.4614, 0.6758], ["Zn", 0.6132, 0.2731, 0.5244], ["Zn", 0.029, 0.5493, 0.5945], ["Zn", 0.0616, 0.3692, 0.6905], ["O", 0.8987, 0.8788, 0.6324], ["Zn", 0.0772, 0.3499, 0.3198], ["O", 0.0527, 0.1196, 0.8204], ["Zn", 0.0029, 0.8372, 0.4067], ["O", 0.2324, 0.7481, 0.7734], ["O", 0.6966, 0.1165, 0.6523], ["O", 0.6085, 0.09, 0.7689], ["O", 0.7842, 0.4158, 0.2286], ["O", 0.6092, 0.0837, 0.2904], ["O", 0.8496, 0.697, 0.9043], ["Zn", 0.2624, 0.1644, 0.8338], ["O", 0.3406, 0.1421, 0.3014], ["Zn", 0.8444, 0.2273, 0.6015], ["Zn", 0.7191, 0.5228, 0.325], ["O", 0.7584, 0.5563, 0.6331], ["Zn", 0.0702, 0.3102, 0.8046], ["Zn", 0.5948, 0.4946, 0.7447], ["Zn", 0.3569, 0.7307, 0.3693], ["N", 0.5256, 0.2763, 0.5896], ["Zn", 0.6398, 0.1022, 0.8417], ["Zn", 0.4635, 0.8985, 0.2698], ["O", 0.8933, 0.8059, 0.5226], ["Zn", 0.8919, 0.3291, 0.8791], ["Zn", 0.5501, 0.4081, 0.6416], ["Zn", 0.2195, 0.9266, 0.3018], ["O", 0.7484, 0.6826, 0.2198], ["Zn", 0.0467, 0.6095, 0.8044], ["O", 0.5821, 0.5844, 0.3243], ["Zn", 0.7363, 0.7106, 0.6586], ["Zn", 0.0412, 0.7949, 0.884], ["O", 0.7072, 0.3605, 0.4547], ["O", 0.9346, 0.3925, 0.643], ["O", 0.4002, 0.6225, 0.8717], ["N", 0.4916, 0.7517, 0.7525], ["Zn", 0.8538, 0.9335, 0.5703], ["O", 0.9518, 0.1382, 0.5789], ["O", 0.13, 0.1354, 0.2229], ["Zn", 0.6607, 0.9315, 0.6566], ["Zn", 0.6912, 0.8184, 0.7579], ["O", 0.1028, 0.8835, 0.2396], ["O", 0.5631, 0.8492, 0.3634], ["Zn", 0.9636, 0.1353, 0.2453], ["Zn", 0.6923, 0.8116, 0.2441], ["N", 0.4593, 0.4498, 0.6915], ["O", 0.906, 0.6712, 0.3187], ["O", 0.1537, 0.6162, 0.2137], ["O", 0.9624, 0.5649, 0.7319], ["Zn", 0.2631, 0.2359, 0.4629], ["O", 0.1152, 0.2211, 0.6806], ["Zn", 0.1518, 0.6762, 0.6968], ["Zn", 0.8225, 0.3241, 0.3925], ["Zn", 0.7676, 0.1415, 0.7249], ["Zn", 0.9173, 0.7509, 0.254], ["Zn", 0.9323, 0.7236, 0.7371], ["Zn", 0.4057, 0.4661, 0.8445], ["Zn", 0.9408, 0.116, 0.4138], ["Zn", 0.8729, 0.0305, 0.8522], ["Zn", 0.5297, 0.125, 0.6338], ["O", 0.4087, 0.1797, 0.4917], ["O", 0.7337, 0.8433, 0.8309], ["O", 0.745, 0.6893, 0.7297], ["O", 0.0116, 0.4547, 0.3616], ["Zn", 0.2671, 0.6347, 0.2713], ["Zn", 0.0105, 0.7117, 0.4918], ["O", 0.5983, 0.5146, 0.8162], ["Zn", 0.6591, 0.7436, 0.3776], ["Zn", 0.246, 0.4996, 0.5394], ["Zn", 0.7489, 0.5516, 0.4367], ["Zn", 0.9733, 0.4678, 0.2195], ["O", 0.6873, 0.8864, 0.5299], ["Zn", 0.3793, 0.7377, 0.477], ["Zn", 0.4582, 0.3841, 0.5513], ["Zn", 0.1212, 0.1596, 0.6148], ["Zn", 0.0827, 0.9874, 0.5151], ["O", 0.7914, 0.9804, 0.7141], ["N", 0.2584, 0.772, 0.3189], ["Zn", 0.7472, 0.7978, 0.4759], ["O", 0.0566, 0.4204, 0.5489], ["O", 0.466, 0.0873, 0.396], ["Zn", 0.3534, 0.0992, 0.5647], ["N", 0.1344, 0.7295, 0.6286], ["Zn", 0.2141, 0.5737, 0.8809], ["Zn", 0.5819, 0.3523, 0.8558], ["Zn", 0.4611, 0.9046, 0.7404], ["N", 0.8317, 0.9675, 0.2805], ["Zn", 0.4701, 0.5591, 0.2608], ["O", 0.3653, 0.6958, 0.5492], ["Zn", 0.8248, 0.3825, 0.7745], ["Zn", 0.5208, 0.278, 0.4215], ["Zn", 0.6618, 0.4815, 0.21], ["Zn", 0.7623, 0.6799, 0.8386], ["O", 0.1162, 0.9619, 0.3551], ["Zn", 0.5106, 0.1621, 0.3282], ["Zn", 0.1926, 0.803, 0.2024], ["O", 0.3356, 0.1735, 0.7631], ["N", 0.4869, 0.7432, 0.2417], ["Zn", 0.0567, 0.9475, 0.7942], ["O", 0.6945, 0.3418, 0.3404], ["Zn", 0.5867, 0.0037, 0.4098], ["O", 0.9665, 0.3184, 0.4529], ["Zn", 0.5152, 0.1924, 0.7459], ["Zn", 0.4362, 0.5183, 0.4488], ["N", 0.6328, 0.631, 0.4376], ["Zn", 0.526, 0.7898, 0.8355], ["Zn", 0.9589, 0.9752, 0.3299], ["Zn", 0.2489, 0.0024, 0.7153], ["O", 0.0667, 0.1887, 0.3536], ["O", 0.8587, 0.9001, 0.4043], ["Zn", 0.9732, 0.0164, 0.6953], ["O", 0.3257, 0.3993, 0.5099], ["Zn", 0.2997, 0.5988, 0.7692], ["N", 0.1655, 0.0363, 0.581], ["O", 0.1494, 0.8936, 0.4674], ["Zn", 0.8849, 0.3912, 0.5005], ["O", 0.7763, 0.1268, 0.3875], ["O", 0.2802, 0.4804, 0.3047], ["Zn", 0.7233, 0.0144, 0.3248], ["N", 0.3764, 0.3241, 0.403], ["N", 0.05, 0.4595, 0.8432], ["N", 0.7975, 0.1305, 0.8851], ["Zn", 0.2989, 0.8789, 0.8326], ["O", 0.5772, 0.7455, 0.6384], ["Zn", 0.0721, 0.8646, 0.6219], ["O", 0.2692, 0.4109, 0.7853], ["O", 0.9517, 0.3019, 0.2598], ["H", 0.1091, 0.036, 0.2251], ["H", 0.426, 0.4211, 0.187], ["H", 0.4431, 0.0134, 0.1917], ["H", 0.4633, 0.7381, 0.2046], ["H", 0.7562, 0.0861, 0.9186], ["H", 0.8199, 0.7341, 0.9312], ["H", 0.3729, 0.2807, 0.9127], ["H", 0.2547, 0.798, 0.9196]]}, "structure_after_r2scan": {"lattice_angstrom": [[10.97, 0.0, 0.0], [-5.485, 9.5, 0.0], [0.0, 0.0, 26.811]], "sites_fractional": [["W", 0.1507, 0.6558, 0.0549], ["S", 0.8177, 0.3243, 0.9958], ["S", 0.8202, 0.3239, 0.113], ["W", 0.3184, 0.9913, 0.0552], ["S", 0.9854, 0.6576, 0.9968], ["S", 0.9851, 0.6568, 0.1142], ["W", 0.1499, 0.1558, 0.0547], ["S", 0.8178, 0.8264, 0.9987], ["S", 0.8192, 0.8255, 0.1145], ["W", 0.3186, 0.4911, 0.0545], ["S", 0.9839, 0.1556, 0.9959], ["S", 0.986, 0.1596, 0.1138], ["W", 0.4859, 0.8232, 0.0562], ["S", 0.1528, 0.4918, 0.9954], ["S", 0.1512, 0.4889, 0.1129], ["W", 0.4849, 0.3237, 0.0547], ["S", 0.151, 0.989, 0.9962], ["S", 0.1519, 0.9912, 0.114], ["W", 0.6517, 0.6576, 0.056], ["S", 0.3173, 0.3234, 0.9964], ["S", 0.316, 0.3223, 0.1122], ["W", 0.8184, 0.9926, 0.0561], ["S", 0.487, 0.6588, 0.9968], ["S", 0.484, 0.655, 0.1144], ["W", 0.6513, 0.1575, 0.0551], ["S", 0.3208, 0.8245, 0.9979], ["S", 0.3157, 0.8219, 0.1133], ["W", 0.8189, 0.4908, 0.0549], ["S", 0.4847, 0.157, 0.9962], ["S", 0.4852, 0.1583, 0.1137], ["W", 0.9853, 0.824, 0.0557], ["S", 0.6521, 0.4919, 0.9965], ["S", 0.6521, 0.4896, 0.1132], ["W", 0.9855, 0.3238, 0.0539], ["S", 0.6504, 0.9894, 0.9975], ["S", 0.6515, 0.992, 0.1148], ["Zn", 0.2968, 0.3106, 0.7254], ["N", 0.4557, 0.4102, 0.2209], ["Zn", 0.5532, 0.7122, 0.5657], ["O", 0.7328, 0.3237, 0.8384], ["Zn", 0.6103, 0.0055, 0.5299], ["O", 0.1908, 0.7414, 0.8948], ["O", 0.9614, 0.6621, 0.4205], ["N", 0.4033, 0.3024, 0.8764], ["Zn", 0.7448, 0.2719, 0.2741], ["Zn", 0.2387, 0.1782, 0.3605], ["Zn", 0.385, 0.4762, 0.3612], ["O", 0.0727, 0.1139, 0.475], ["Zn", 0.4427, 0.6146, 0.6899], ["N", 0.3249, 0.5958, 0.4216], ["Zn", 0.791, 0.615, 0.5613], ["O", 0.915, 0.5504, 0.5329], ["O", 0.4293, 0.0244, 0.6922], ["O", 0.4621, 0.9845, 0.5766], ["Zn", 0.355, 0.0003, 0.4557], ["N", 0.0667, 0.9159, 0.7184], ["O", 0.6812, 0.3657, 0.7256], ["O", 0.4881, 0.9306, 0.4706], ["Zn", 0.0451, 0.6515, 0.3503], ["O", 0.4779, 0.9297, 0.8573], ["O", 0.3743, 0.961, 0.2181], ["Zn", 0.3112, 0.8065, 0.5928], ["Zn", 0.3156, 0.2325, 0.2444], ["O", 0.2351, 0.5511, 0.6964], ["O", 0.1925, 0.9669, 0.8453], ["O", 0.7515, 0.2068, 0.5349], ["Zn", 0.027, 0.2338, 0.5162], ["O", 0.9387, 0.2957, 0.7503], ["O", 0.956, 0.7245, 0.8121], ["Zn", 0.1295, 0.4653, 0.4205], ["O", 0.6017, 0.5733, 0.5507], ["Zn", 0.8291, 0.4591, 0.6744], ["Zn", 0.6224, 0.2763, 0.5236], ["Zn", 0.033, 0.5495, 0.5931], ["Zn", 0.064, 0.37, 0.6897], ["O", 0.8958, 0.8787, 0.6333], ["Zn", 0.0653, 0.349, 0.3207], ["O", 0.0575, 0.1191, 0.8169], ["Zn", 0.0149, 0.864, 0.4166], ["O", 0.2371, 0.7516, 0.7706], ["O", 0.7082, 0.1151, 0.651], ["O", 0.6123, 0.088, 0.7686], ["O", 0.7705, 0.4038, 0.2223], ["O", 0.603, 0.0814, 0.2906], ["O", 0.8608, 0.7111, 0.9046], ["Zn", 0.2654, 0.169, 0.8316], ["O", 0.3334, 0.1426, 0.3017], ["Zn", 0.853, 0.2284, 0.5994], ["Zn", 0.7039, 0.5251, 0.3268], ["O", 0.7663, 0.5575, 0.6317], ["Zn", 0.0753, 0.3118, 0.8024], ["Zn", 0.5977, 0.4935, 0.7447], ["Zn", 0.355, 0.7362, 0.3697], ["N", 0.5359, 0.2762, 0.5897], ["Zn", 0.6448, 0.1009, 0.8408], ["Zn", 0.4519, 0.896, 0.2733], ["O", 0.9011, 0.8042, 0.5231], ["Zn", 0.8986, 0.3299, 0.8759], ["Zn", 0.5558, 0.4051, 0.642], ["Zn", 0.2106, 0.928, 0.3059], ["O", 0.7437, 0.6866, 0.2184], ["Zn", 0.051, 0.6104, 0.8015], ["O", 0.5709, 0.5896, 0.3249], ["Zn", 0.7353, 0.7047, 0.6576], ["Zn", 0.0495, 0.7992, 0.8798], ["O", 0.7179, 0.3643, 0.4511], ["O", 0.9392, 0.3919, 0.6417], ["O", 0.409, 0.6264, 0.8747], ["N", 0.4955, 0.7505, 0.7537], ["Zn", 0.8602, 0.9341, 0.5701], ["O", 0.9617, 0.1385, 0.5794], ["O", 0.1225, 0.138, 0.2212], ["Zn", 0.6763, 0.931, 0.6556], ["Zn", 0.695, 0.8142, 0.7579], ["O", 0.0974, 0.8915, 0.2425], ["O", 0.562, 0.8532, 0.3632], ["Zn", 0.9577, 0.1334, 0.2486], ["Zn", 0.6766, 0.8019, 0.2495], ["N", 0.4633, 0.4492, 0.6909], ["O", 0.8948, 0.6575, 0.315], ["O", 0.1441, 0.6164, 0.2144], ["O", 0.9673, 0.564, 0.7304], ["Zn", 0.269, 0.2302, 0.4632], ["O", 0.1181, 0.2219, 0.6822], ["Zn", 0.159, 0.6778, 0.6951], ["Zn", 0.8145, 0.3282, 0.3884], ["Zn", 0.7716, 0.1415, 0.7238], ["Zn", 0.9091, 0.7623, 0.2565], ["Zn", 0.9369, 0.7221, 0.7342], ["Zn", 0.4123, 0.4696, 0.8462], ["Zn", 0.9428, 0.1256, 0.4163], ["Zn", 0.8778, 0.0303, 0.8486], ["Zn", 0.5433, 0.1263, 0.6326], ["O", 0.4201, 0.1837, 0.4927], ["O", 0.736, 0.8417, 0.8316], ["O", 0.7492, 0.6869, 0.7291], ["O", 0.0083, 0.4574, 0.3647], ["Zn", 0.2528, 0.6322, 0.2741], ["Zn", 0.0216, 0.7073, 0.4915], ["O", 0.602, 0.514, 0.8164], ["Zn", 0.6554, 0.7478, 0.3795], ["Zn", 0.2519, 0.5001, 0.5408], ["Zn", 0.7622, 0.5586, 0.4353], ["Zn", 0.9634, 0.4717, 0.2228], ["O", 0.6943, 0.886, 0.5301], ["Zn", 0.3898, 0.7324, 0.4741], ["Zn", 0.4609, 0.3798, 0.5527], ["Zn", 0.1309, 0.1631, 0.6166], ["Zn", 0.0923, 0.9829, 0.521], ["O", 0.7953, 0.9796, 0.7159], ["N", 0.2499, 0.7738, 0.3206], ["Zn", 0.7567, 0.8027, 0.4761], ["O", 0.0616, 0.4184, 0.5488], ["O", 0.4681, 0.091, 0.3961], ["Zn", 0.3621, 0.0991, 0.5657], ["N", 0.1389, 0.7292, 0.6271], ["Zn", 0.2228, 0.5811, 0.877], ["Zn", 0.5842, 0.3493, 0.8545], ["Zn", 0.4687, 0.9036, 0.7371], ["N", 0.8282, 0.9604, 0.2822], ["Zn", 0.4496, 0.5506, 0.263], ["O", 0.3714, 0.6963, 0.5467], ["Zn", 0.8271, 0.3828, 0.7732], ["Zn", 0.5264, 0.2841, 0.4203], ["Zn", 0.6567, 0.4858, 0.2141], ["Zn", 0.7679, 0.6792, 0.8375], ["O", 0.1144, 0.9686, 0.3591], ["Zn", 0.5025, 0.1602, 0.3279], ["Zn", 0.1846, 0.8047, 0.2095], ["O", 0.3404, 0.1729, 0.7616], ["N", 0.4735, 0.7395, 0.2442], ["Zn", 0.0648, 0.9488, 0.7899], ["O", 0.6849, 0.3428, 0.3372], ["Zn", 0.5917, 0.0105, 0.4094], ["O", 0.9839, 0.3082, 0.4545], ["Zn", 0.5205, 0.1912, 0.7451], ["Zn", 0.4491, 0.5129, 0.4532], ["N", 0.6421, 0.6346, 0.4375], ["Zn", 0.5284, 0.7916, 0.8347], ["Zn", 0.9535, 0.9759, 0.3343], ["Zn", 0.2582, 0.004, 0.7124], ["O", 0.0637, 0.1913, 0.3538], ["O", 0.8597, 0.9106, 0.4078], ["Zn", 0.9764, 0.0171, 0.6956], ["O", 0.3269, 0.3944, 0.5114], ["Zn", 0.3038, 0.598, 0.7684], ["N", 0.1765, 0.0367, 0.5861], ["O", 0.1615, 0.8933, 0.472], ["Zn", 0.8934, 0.3819, 0.4984], ["O", 0.7784, 0.1354, 0.3859], ["O", 0.2686, 0.4789, 0.3059], ["Zn", 0.7228, 0.0185, 0.3245], ["N", 0.3799, 0.3293, 0.404], ["N", 0.0572, 0.4638, 0.8413], ["N", 0.8049, 0.1315, 0.884], ["Zn", 0.307, 0.8856, 0.8273], ["O", 0.5788, 0.7439, 0.6377], ["Zn", 0.0725, 0.8641, 0.6277], ["O", 0.2761, 0.4119, 0.7867], ["O", 0.9413, 0.3002, 0.2605], ["H", 0.1025, 0.0389, 0.2252], ["H", 0.4211, 0.4235, 0.1872], ["H", 0.4427, 0.9969, 0.1917], ["H", 0.4526, 0.7376, 0.207], ["H", 0.7606, 0.0841, 0.9169], ["H", 0.8349, 0.7677, 0.9246], ["H", 0.3759, 0.2733, 0.9123], ["H", 0.2729, 0.8138, 0.912]]}, "definitions": "The barrier for holes is the channel's valence edge less the insulator's, and that for electrons is the insulator's conduction edge less the channel's. By our own rule, the glass's valence edge passes over one filled level for every 20 anions, which in oxides usually puts it 0.2 to 0.7 eV under the highest, and with nitrogen can put it further. Its conduction edge passes over up to as many empty levels that are spread over fewer than ten atoms.", "run_times": ["r²SCAN and HSE06 on the channel in our DFT code, 2 runs (3 to 12 atoms): 22 to 28 s each on 16 vCPUs (AMD EPYC, Intel Xeon).", "melt, quench and vibrations of the glass with PET-MAD, 6 runs (147 atoms): 2,649 to 4,424 s each on 4 vCPUs (AMD EPYC).", "r²SCAN relaxation of the glass in our DFT code, with no result: 371 s on 16 vCPUs (AMD EPYC).", "r²SCAN relaxation of the glass in our DFT code, 5 runs (147 atoms): 238 to 810 s each on 16 vCPUs (AMD EPYC, Intel Xeon).", "levels of the glass in our DFT code, once with HSE06 and twice with dielectric-dependent PBE0, 5 runs (147 atoms): 733 to 990 s each on 16 vCPUs (AMD EPYC).", "melt and quench of the film with PET-MAD, 16 runs (172 atoms): 2,183 to 4,288 s each on 4 vCPUs (AMD EPYC).", "relaxation of the sheet on the film with PET-MAD and D3, 16 runs (208 atoms): 386 to 976 s each on 4 vCPUs (AMD EPYC, Intel Xeon).", "r²SCAN+rVV10 relaxation of the stack in our DFT code, 16 runs (208 atoms): 102 to 219 s each on 16 vCPUs (AMD EPYC, Intel Xeon)."]}